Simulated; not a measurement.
{"material": "amorphous Hf₇₉Zr₁₁Lu₁₀ oxide", "nominal_atomic_percent": {"Hf": 26.78, "Lu": 3.39, "O": 66.1, "Zr": 3.73}, "how_its_cells_were_made": "The learned potential PET-MAD-S 1.6 cooled 6 melts of about 100 atoms (starting temperature 4200 to 4500 K) at 98 to 290 K/ps, with its pressure corrected to DFT's, to 45% of their starting temperature, and then to 300 K in a few ps. VASP, in r²SCAN+rVV10 without spin, then relaxed each glass's atoms and volume at 0 K. Springs kept the hot anions from pairing. So fast a quench leaves more disorder than a real glass has, and the composition may really crystallise or unmix.", "cell": "Number 2 of 5. One cell's values scatter about the glass's.", "atoms_in_the_cell": {"Hf": 27, "Lu": 4, "O": 66, "Zr": 3}, "structure": {"method": "A learned potential's quench, last relaxed in r²SCAN+rVV10 by our DFT code.", "cubic_cell_side_angstrom": 10.795, "positions_angstrom": {"Hf": [[2.07, 2.4, 7.54], [1.68, 5.74, 5.79], [4.29, 6.4, 3.25], [5.85, 10.2, 5.48], [0.19, 3.59, 10.29], [1.32, 0.46, 10.76], [3.3, 2.34, 4.45], [1.16, 8.35, 3.77], [3.44, 3.63, 0.9], [3.97, 9.96, 2.91], [6.66, 6.73, 6.71], [3.42, 5.81, 9.23], [3.75, 8.14, 6.69], [3.88, 8.97, 10.18], [6.26, 6.85, 0.11], [4.53, 4.42, 6.56], [0.03, 2.08, 2.49], [8.63, 4.4, 1.68], [8.85, 0.64, 9.09], [0.81, 0.22, 5.42], [6.03, 1.85, 2.89], [7.28, 7.67, 3.57], [9.06, 6.3, 9.51], [4.9, 1.33, 8.81], [9.5, 5.25, 4.62], [9.77, 8.87, 0.67], [9.38, 8.78, 6.47]], "Lu": [[8.61, 10.62, 3.62], [0.95, 8.25, 8.59], [1.3, 6.41, 0.98], [6.47, 3.52, 10.2]], "O": [[7.08, 1.19, 4.65], [2.58, 1.09, 5.95], [10.23, 1.08, 4.14], [8.16, 7.67, 0.02], [2.05, 4.74, 10.46], [9.62, 2.78, 0.9], [2.03, 7.75, 5.55], [2.82, 1.17, 8.95], [9.33, 4.3, 9.04], [5.65, 0.82, 6.94], [10.29, 5.2, 0.6], [5.77, 6.93, 4.71], [5.87, 9.33, 3.41], [8.59, 10.04, 7.73], [8.5, 10.26, 10.67], [4.03, 9.39, 5.2], [1.67, 2.53, 3.42], [4.84, 7.3, 9.56], [4.61, 2.46, 10.54], [5.05, 0.52, 1.68], [5.51, 8.76, 0.71], [9.87, 7.37, 7.81], [3.48, 3.94, 8.23], [3.06, 5.38, 2.02], [2.12, 6.45, 7.7], [8.4, 6.92, 5.5], [8.64, 3.63, 5.62], [7.29, 6.54, 8.58], [7.63, 5.22, 0.05], [0.27, 1.79, 6.69], [3.06, 9.1, 8.27], [5.77, 8.63, 6.87], [5.12, 3.05, 5.16], [0.5, 6.27, 4.14], [6.89, 3.37, 1.78], [2.54, 3.68, 5.93], [8.51, 8.86, 2.37], [5.84, 3.11, 8.06], [0.26, 9.81, 9.93], [4.54, 0.75, 4.1], [3.57, 5.59, 4.95], [7.54, 0.78, 2.05], [0.4, 9.7, 6.93], [4.23, 2.97, 2.63], [5.97, 6.64, 2.13], [8.35, 2.02, 7.64], [5.23, 10.38, 9.63], [4.84, 5.02, 10.66], [10.36, 9.27, 4.63], [8.39, 5.97, 3.04], [7.74, 9.31, 5.12], [7.0, 1.37, 9.88], [10.69, 4.97, 6.27], [1.96, 10.23, 3.79], [3.16, 7.99, 2.9], [10.63, 7.37, 10.27], [2.45, 7.4, 10.28], [9.88, 3.81, 3.24], [2.83, 10.1, 0.75], [1.58, 2.45, 0.74], [10.61, 1.61, 9.53], [0.86, 3.7, 8.37], [0.04, 0.24, 1.49], [0.41, 8.1, 1.95], [4.64, 6.29, 7.31], [6.53, 4.77, 6.33]], "Zr": [[9.88, 3.34, 7.27], [6.92, 2.61, 6.28], [6.58, 10.54, 0.52]]}}, "density": {"method": "The volume that VASP's r²SCAN+rVV10 gave after the learned potential's quench.", "known_error": "It was 4% from the measured density (root mean square) in 45 oxide glasses and dense films.", "g_per_cm3": 9.04}, "thermal_conductivity": {"method": "Calculated by the harmonic theory of Allen and Feldman, in r²SCAN+rVV10 without spin, by our plane-wave PAW DFT code. That relaxed the cell's atoms again at its volume, to 0.003 eV/Å, and found its force constants by perturbation theory, at 500 eV and Γ. They were interpolated to 4×4×4 wavevectors, with the long-ranged forces of the Born charges. A mode's diffusivity sums its couplings to the others by the heat flux, and we gave that sum's delta function a Gaussian's standard deviation of 1.1 meV, which is four spacings of the lower half of the modes. The modes have Bose–Einstein statistics, and the structure is frozen at every temperature. Anharmonicity, the long free paths of sound waves, any electrons' heat and a film's interfaces are left out.", "known_error": "It usually reads low, and it failed its check on films. For about 55 bulk oxide glasses at room temperature, it gave a median 0.8 of the measured value, and 0.65 to 1.1 for eight in ten. About a quarter of those were measured as diffusivities, which we multiplied by our own heat capacities. For 19 oxide and nitride films the median was 0.8 too, but that range was 0.5 to 1.6, and it predicted the changes between one laboratory's films no better than assuming none. In–Zn and In–Ga–Zn oxides read 0.45 to 0.75, and no oxide of Hf or Zr could be checked. Other temperatures are nearly unchecked, and the cold values can be much lower still, as Si₃N₄'s was at 100 K.", "at_300_k_w_per_m_k": 0.811, "along_x_y_and_z_at_300_k_w_per_m_k": [0.833, 0.832, 0.767], "by_temperature_w_per_m_k": {"100 K": 0.403, "150 K": 0.552, "200 K": 0.667, "250 K": 0.751, "300 K": 0.811, "400 K": 0.885, "500 K": 0.926, "600 K": 0.951}}, "dielectric_response": {"method": "Perturbation theory in r²SCAN+rVV10 by our DFT code, on a shifted 2×2×2 mesh, with the ions' part from the harmonic modes at Γ. One soft mode can dominate that part in a cell.", "known_error": "These weren't themselves checked against measurements. In 356 oxide cells both constants were a median 2% above those of a method in VASP, whose static constant erred by about 25% against measured oxides. That one was 1.6 to 1.8 times too high for five of nine films with much La or Zr, and only 0.4 to 0.6 of the four highest measured constants, those of Nb₂O₅, SrTa₂O₆, LaLuO₃ and a bismuth borate.", "electronic_dielectric_constant": 4.33, "static_dielectric_constant": 17.9, "mean_born_charges_e": {"Hf": 4.97, "Lu": 3.78, "O": -2.49, "Zr": 5.12}}, "notes_on_the_results": {"remarks": ["3 of the 6 melts showed Bragg peaks at first, and ended amorphous only when cooled again, faster.", "One melt gave no relaxation. The relaxation stalled."]}, "run_times": ["r²SCAN+rVV10 relaxation, perturbation theory with a field and Allen–Feldman sums in our DFT code (100 atoms): 911 s on 16 vCPUs (AMD EPYC)."]}